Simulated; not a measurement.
{"formula": "TaVSe4", "space_group": "C2/m", "property": "plasma frequency and Fermi velocity", "method": {"name": "r²SCAN+rVV10", "program": "The DFT code and BoltzTraP2 26.3.1", "known_error": "In our tests on 28 metals, its plasma frequencies missed the measured ones by 13% in the median and were mostly too high, most of all in the magnets Fe and FeSn, at 1.7 and 2.6 times the measured."}, "notes": ["The sums over the Fermi surface are at 300 K, without spin–orbit coupling. The plasma frequency is Drude's, unscreened. All electrons are taken to have one mean free path λ, which isn't calculated. Correlations that make electrons heavier are left out.", "These are the figures of the magnetic order that is given, and can change much with that order.", "The remaining notes are on the crystal's structure and ground state.", "Without a U, r²SCAN+rVV10 can turn an insulating sulfide or selenide with moments into a metal, as r²SCAN did GaV₄S₈ in our tests, though most such metals had no gap in HSE06 either.", "r²SCAN+rVV10 can give a metal moments that are too large, or that the real one lacks, and can choose the wrong order."], "caution": "Some of these results are doubtful; see the notes after them.", "structure": {"cell": {"a": 13.8, "b": 3.474, "c": 6.067, "beta": 115.69}, "sites": [["Ta", "2a", 0, 0, 0], ["V", "2d", 0, 0.5, 0.5], ["Se", "4i", 0.125, 0, 0.4605], ["Se", "4i", 0.3721, 0, 0.0441]], "relaxed_in": "r²SCAN+rVV10", "starting_structure": "a calculated one from the Alexandria database"}, "values": {"plasma_frequency_eV": 1.11, "rms_fermi_velocity_1e5_m_per_s": 2.41, "resistivity_times_mean_free_path_1e-16_ohm_m2": 109, "lowest_plasma_frequency_eV": 0.49, "highest_plasma_frequency_eV": 1.34, "resistivity_times_mean_free_path_along_best_axis_1e-16_ohm_m2": 74.4, "resistivity_times_mean_free_path_along_worst_axis_1e-16_ohm_m2": 407}, "ground_state": {"method": "r²SCAN+rVV10", "program": "dft", "energy_above_hull_meV_per_atom": 2, "magnetic_order": "antiferromagnetic"}, "notes_on_the_results": {"notes": ["The plasma frequency is 1.34 eV along c, 1.30 along b and 0.49 normal to the bc plane, with a root mean square of 1.11. On their own k-mesh, these sums have 0.18 states per eV and atom at the Fermi level.", "The resistivity times λ is 74.4 × 10⁻¹⁶ Ω m² along b, 86.6 along c and 407 normal to the bc plane, with a harmonic mean of 109.", "A check of the slopes at some points suggests that the interpolation makes the plasma frequency about 5% too low.", "In this method it has few carriers, whose number rests on a slight overlap of the bands, so these figures are only rough."]}, "run_times": {"this_property": ["r²SCAN+rVV10 single point with band energies, 42 runs (12 atoms, 384 k-points, spin-polarised): from 42 s (bands at 111 k-points) to 1.7 min (bands at 677 k-points) on 16 vCPUs (AMD EPYC), summing to 58 min.", "BoltzTraP2, band interpolation and Boltzmann transport, 4 runs (12 atoms, 14 bands): from 4 s (111 irreducible k-points) to 13 s (1,662 irreducible k-points) on 4 vCPUs (Intel Xeon), summing to 25 s.", "BoltzTraP2, band interpolation and Boltzmann transport, 2 runs (12 atoms, 14 bands): 83 s (5,194 irreducible k-points) and 13 min (15,570 irreducible k-points) on 32 vCPUs (AMD EPYC).", "Together these used 23 vCPU-hours."]}}